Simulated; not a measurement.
{"formula": "NiRuGe", "space_group": "Cm", "property": "orbital make-up of the electronic states", "method": {"name": "r²SCAN, with Löwdin's projections of the states", "program": "our DFT code", "known_error": "In our tests on 61 crystals, our DFT code and VASP agreed within 0.05 eV on a centre and 1 point on a share nine times in ten, but another choice of orbitals often changes a share by 10 to 60% of itself, and typically moves a centre by 0.1 eV, or by 0.3 for an early metal's d and 0.7 for a metal's p."}, "notes": ["Our DFT code projects the states on free atoms' orbitals, made orthogonal by Löwdin's method, and our own script averages over energy, so counts and shares are approximate.", "A shell's centre is the mean energy of the middle 80% of its filled states, over all its element's atoms, and its marks are the means around their 10% and 90% points. Its count includes its share of the bonds, so a formally empty shell has one too.", "Energies are from the Fermi level, and states are counted down to −12 eV, or −17 for Ge 4s and Ge 4p. A shell may have gaps between its marks, so its centre is a mean and needn't be a level. Weight in a distant band can pull a mark far out, and the centre too.", "Densities of states are of both spins, and are converged to about 5%, except beside narrow peaks and in dips. Those at the Fermi level are averaged over about 0.1 eV, so beside a steep edge they take in its tail.", "The rest of the states lies in shells that aren't named, such as most elements' outer s, or in no orbital, as between the atoms. Most metals' empty p shells aren't projected on, so their neighbours' counts and shares take in part of that weight."], "values": {"filled_shells": {"Ni 3d": {"electrons_per_atom": 8.9, "centre_eV": -1.99, "lower_mark_eV": -3.9, "upper_mark_eV": -0.7}, "Ru 4d": {"electrons_per_atom": 7.5, "centre_eV": -2.7, "lower_mark_eV": -5.6, "upper_mark_eV": -0.6}, "Ge 4s": {"electrons_per_atom": 1.3, "centre_eV": -9.85, "lower_mark_eV": -11.4, "upper_mark_eV": -5.0}, "Ge 4p": {"electrons_per_atom": 2.8, "centre_eV": -4.57, "lower_mark_eV": -7.1, "upper_mark_eV": -1.8}}, "states_at_the_fermi_level_per_eV_per_atom": 0.65, "mean_states_per_eV_per_atom_in_ranges_from_the_fermi_level": {"−1.5 to 0 eV": 1.37, "−0.3 to 0 eV": 0.74, "0 to 0.3 eV": 0.68, "0 to 1.5 eV": 0.5}, "shares_at_the_fermi_level_percent": {"Ru 4d": 49, "Ni 3d": 39, "Ge 4p": 7, "Ge 4s": 1, "the rest": 4}, "states_at_the_fermi_level_per_eV_per_atom_of_its_element": {"Ni 3d": 0.76, "Ru 4d": 0.95, "Ge 4s": 0.026, "Ge 4p": 0.13}}, "structure": {"cell": {"a": 7.813, "b": 3.848, "c": 5.159, "beta": 99.07}, "sites": [["Ni", "2a", 0, 0, 0], ["Ni", "2a", 0.3192, 0, 0.1571], ["Ru", "2a", 0.3625, 0, 0.6746], ["Ru", "2a", 0.6434, 0, 0.3679], ["Ge", "2a", 0.6801, 0, 0.8831], ["Ge", "2a", 0.9717, 0, 0.4552]], "relaxed_in": "r²SCAN", "starting_structure": "a calculated one from the Alexandria database"}, "ground_state": {"method": "r²SCAN", "program": "our DFT code", "energy_above_hull_meV_per_atom": 88, "magnetic_order": "none"}, "notes_on_the_results": {"notes": ["Within 1.5 eV of the Fermi level the density of states, per eV and atom and averaged over about 0.1 eV, is highest (2.29) at −1.20 eV. It stays above half of that from −1.83 to −0.43 eV, which reaches beyond those 1.5 eV. Within 1.5 eV of the Fermi level it is lowest (0.33) at +0.80 eV."]}, "run_times": {"this_property": ["Our DFT code, r²SCAN single point with density of states (6 atoms, 700 k-points, 4,693-point k-mesh for the density of states): 61 s on 16 vCPUs (Intel Xeon)."]}}